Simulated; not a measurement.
{"formula": "Ti2CF2", "space_group": "P-3m1", "property": "relaxed structure and formation energy", "method": {"name": "r²SCAN+rVV10", "program": "dft", "known_error": "On layered crystals in our tests, it missed measured formation enthalpies by 0.08 eV per atom and volumes by 1.9% on average; but in 131 F-rich crystals, r²SCAN+rVV10, mostly without a U, made every volume smaller than the measured one, by 6% on average. Its competing phases and elements may have used one too. Put on one zero, their energies agreed within 0.13 meV per atom in nine of ten, but about one magnetic run in fifty ended in another state."}, "notes": ["The hull is built from a list of measured and predicted phases of these elements, in the same method. Most of those were relaxed by a learned potential and then loosely by DFT, which in a few left the potential's cell as it was.", "In our tests the cohesive energies of 22 transition metals missed by 0.4 eV per atom on average, and a compound carries its elements' errors in proportion.", "The states at the Fermi level are averaged over about 0.1 eV.", "Our list of phases has no other structure of this formula, so none was compared."], "values": {"formation_energy_eV_per_atom": -2.44, "energy_above_hull_meV_per_atom": 0, "cohesive_energy_eV_per_atom": 6.3, "band_gap_eV": 0.0, "states_at_fermi_level_per_eV_per_atom": 0.39, "unenhanced_sommerfeld_coefficient_mJ_per_K2_per_mol_of_atoms": 0.93, "density_g_per_cm3": 4.36, "volume_Å3_per_atom": 11.1, "magnetic_order": "none", "dimensions_of_bonding": 2, "is_polar": false, "nearest_neighbours_Å": {"Ti–C": 2.09, "Ti–F": 2.14}, "neighbours": {"Ti": "3 C at 2.09 Å and 3 F at 2.14 Å [TiC₃F₃ octahedron]", "C": "6 Ti at 2.09 Å", "F": "3 Ti at 2.14 Å"}, "shortest_distances_of_other_pairs_Å": {"Ti–Ti": 2.87}, "lowest_mixture_of_other_formulas": [{"formula": "Ti3C2F2", "space_group": "P-3m1", "share_of_atoms": 0.7, "formation_energy_eV_per_atom": -2.05, "structure_is_from": "our own calculations"}, {"formula": "TiF3", "space_group": "C2/c", "share_of_atoms": 0.2, "formation_energy_eV_per_atom": -3.669, "structure_is_from": "the Materials Project"}, {"formula": "TiF", "space_group": "R-3m", "share_of_atoms": 0.1, "formation_energy_eV_per_atom": -2.517, "structure_is_from": "Alexandria"}], "energy_above_that_mixture_meV_per_atom": -20}, "structure": {"cell": {"a": 3.038, "c": 6.942}, "sites": [["Ti", "2d", "1/3", "2/3", 0.1635], ["C", "1a", 0, 0, 0], ["F", "2d", "1/3", "2/3", 0.6597]], "relaxed_in": "r²SCAN+rVV10", "before_relaxation": {"source": "a guess, made by putting other elements into another crystal's structure, and relaxing or resizing it with learned potentials", "space_group": "P-3m1", "cell": {"a": 3.016, "c": 7.701}, "sites": [["Ti", "2d", "1/3", "2/3", 0.1498], ["C", "1a", 0, 0, 0], ["F", "2d", "1/3", "2/3", 0.6864]]}}, "notes_on_the_results": {"notes": ["DFT reaches this structure both by itself and after a learned potential has taken the relaxation's first steps. No distortion of lower symmetry was looked for, except any that an order of spins or orbitals brings, so the crystal may be unstable against one.", "Through its 3 C and 3 F, Ti shares edges with 9 Ti, and corners with 3 Ti (Ti–C–Ti 180°).", "The strongest bonds, judged by their lengths, form layers, and the shortest contact between those is F–F at 2.83 Å.", "The formation energy is relative to ω-Ti (lower in r²SCAN+rVV10 than its usual form), graphite and F₂ molecules.", "Weak moments appear on a coarse mesh of k-points, but not on the finest."]}, "run_times": {"relaxation_and_ground_state": ["The learned potential PET-MAD, first guess at the structure, which DFT may not use (5 atoms): 8 s on 4 vCPUs (AMD EPYC).", "r²SCAN+rVV10 single point, 8 runs: from 4 s (5 atoms, 576 k-points, light settings) to 13 s (10 atoms, 288 k-points, spin-polarised, light settings) on 4 vCPUs (AMD EPYC), summing to 63 s.", "r²SCAN+rVV10 single point, 2 runs (10 atoms, 288 k-points, spin-polarised, light settings): 5 to 6 s each on 16 vCPUs (AMD EPYC).", "r²SCAN+rVV10 relaxation, 4 runs (5 atoms): from 10 s (1,792 k-points, 6 steps) to 18 s (864 k-points, spin-polarised, 10 steps) on 16 vCPUs (AMD EPYC), summing to 57 s.", "r²SCAN+rVV10 relaxation, 2 runs (5 atoms, 243 k-points): 9 s (6 steps) and 10 s (8 steps) on 4 vCPUs (AMD EPYC).", "r²SCAN+rVV10 single point with band energies (5 atoms, 882 k-points, bands at 429 k-points): 10 s on 4 vCPUs (AMD EPYC).", "Together these used 25 vCPU-minutes."]}}